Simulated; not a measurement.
{"formula": "AgNiO(AsO4)", "space_group": "P-1", "property": "orbital make-up of the electronic states", "method": {"name": "r²SCAN+U (U = 2.4 eV on Ni), with Löwdin's projections of the states", "program": "our DFT code", "known_error": "In our tests on eleven compounds of Cr to Ni, VASP's U, which acts on other orbitals than our DFT code's, gave the d states 1 to 9 points more of the valence edge, in one made the lowest empty state another band's, and moved the d states' centre up by up to 0.4 eV and the anion's p down by up to 0.6 in the five where those were compared, while another choice of orbitals often changes a share by 10 to 60% of itself."}, "notes": ["Our DFT code projects the states on free atoms' orbitals, made orthogonal by Löwdin's method, and our own script averages over energy, so counts and shares are approximate.", "A shell's centre is the mean energy of the middle 80% of its filled states, over all its element's atoms, and its marks are the means around their 10% and 90% points. Its count includes its share of the bonds, so a formally empty shell has one too.", "What a shell has below the lowest energy that is counted, as in the 2s bands of N, O and F, is left out, so its count can be short.", "Energies are from the valence-band top, and states are counted down to −12 eV, or −17 for As 4s. A shell may have gaps between its marks, so its centre is a mean and needn't be a level. Weight in a distant band can pull a mark far out, and the centre too.", "The U lowers the filled states of the shell that it acts on and raises the empty ones, so these figures depend on its size.", "The shares of the highest filled and the lowest empty state are means over any states that are degenerate with them. Those within 0.3 eV can differ, since a flatter band nearby can outweigh that state.", "The rest of the states lies in shells that aren't named, such as most elements' outer s, or in no orbital, as between the atoms. Most metals' empty p shells aren't projected on, so their neighbours' counts and shares take in part of that weight.", "The remaining notes are on the crystal's structure and ground state.", "r²SCAN+U can choose the wrong magnetic order, or give one to a crystal that really has none."], "caution": "The crystal's structure or ground state is in some doubt; see the notes after the results.", "values": {"filled_shells": {"Ag 4d": {"electrons_per_atom": 9.3, "centre_eV": -3.29, "lower_mark_eV": -5.5, "upper_mark_eV": -1.3}, "Ni 3d": {"electrons_per_atom": 8.0, "centre_eV": -3.42, "lower_mark_eV": -5.8, "upper_mark_eV": -1.3}, "As 4s": {"electrons_per_atom": 0.5, "centre_eV": -9.42, "lower_mark_eV": -9.6, "upper_mark_eV": -6.4}, "As 4p": {"electrons_per_atom": 1.2, "centre_eV": -5.46, "lower_mark_eV": -6.7, "upper_mark_eV": -2.5}, "O 2p": {"electrons_per_atom": 5.0, "centre_eV": -3.31, "lower_mark_eV": -6.7, "upper_mark_eV": -0.9}}, "shares_within_0.3_eV_of_the_valence_band_top_percent": {"O 2p": 62, "Ag 4d": 26, "Ni 3d": 7, "As 4p": 1, "the rest": 3}, "shares_within_0.3_eV_of_the_conduction_band_bottom_percent": {"O 2p": 49, "Ag 4d": 36, "Ni 3d": 8, "As 4p": 1, "the rest": 5}, "shares_of_the_highest_filled_state_percent": {"O 2p": 59, "Ag 4d": 32, "Ni 3d": 4, "As 4p": 1, "the rest": 4}, "shares_of_the_lowest_empty_state_percent": {"O 2p": 49, "Ag 4d": 37, "Ni 3d": 8, "As 4p": 1, "As 4s": 1, "the rest": 5}}, "structure": {"cell": {"a": 5.02, "b": 6.524, "c": 6.723, "alpha": 109.74, "beta": 99.63, "gamma": 105.07}, "sites": [["Ag", "2i", 0.107, 0.0437, 0.2701], ["Ni", "2i", 0.3383, 0.7519, 0.8725], ["As", "2i", 0.3264, 0.6044, 0.3062], ["O", "2i", 0.0612, 0.3733, 0.3008], ["O", "2i", 0.186, 0.7241, 0.1451], ["O", "2i", 0.2901, 0.0449, 0.9511], ["O", "2i", 0.3946, 0.459, 0.7708], ["O", "2i", 0.4433, 0.7982, 0.5741]], "relaxed_in": "r²SCAN+U (U = 2.4 eV on Ni)", "starting_structure": "a calculated one from the Open Quantum Materials Database"}, "ground_state": {"method": "r²SCAN+U", "program": "our DFT code", "energy_above_hull_meV_per_atom": 120, "magnetic_order": "antiferromagnetic"}, "notes_on_the_results": {"notes": ["The remaining notes are on the crystal's structure and ground state.", "The electrons with a U may settle in several states, and this is the lowest that a search found in this cell.", "The crystal has moments on Ag, which has no U, and in our tests on such compounds the gap in r²SCAN+U was typically a third of HSE06's."]}, "run_times": {"this_property": ["Our DFT code, r²SCAN+U single point with density of states (32 atoms, 100 k-points, 630-point k-mesh for the density of states, spin-polarised): 6.8 min on 16 vCPUs (AMD EPYC)."]}}